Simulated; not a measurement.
{"formula": "SrPu2S4", "space_group": "Cmcm", "property": "electric field gradients and quadrupole couplings", "method": {"name": "r²SCAN+rVV10", "program": "dft", "known_error": "In our tests on 74 crystals, none a known magnet or with a U, 83 quadrupole couplings lay typically 10% from the measured ones, but small ones can be far off, and in four salts with nearly degenerate d orbitals Fe's Mössbauer splittings were mostly 1.6 to 3 times too large."}, "notes": ["The gradients are for atoms at rest. Vzz is the tensor's principal value of largest size. A coupling is the size of eQVzz/h, for the isotope's tabulated quadrupole moment Q (Stone, IAEA, INDC(NDS)-0833, 2021). A site's number counts its element's sites in the structure's order.", "Spin–orbit coupling is left out, which can move the gradients at and beside Pu. In our tests it moved some heavy elements' by next to nothing, and Bi's in Bi₂Se₃ by over half.", "The gradients are those of the magnetic state, whose order, uneven filling of the orbitals or slight distortion can give a site a gradient or an asymmetry that the structure's symmetry forbids. Where it makes a site's atoms differ, the largest is given. An NQR line leaves out the hyperfine field of that order, which would split it.", "The remaining notes are on the crystal's structure and ground state.", "A partly filled 5f shell has several states in r²SCAN, and a calculation can end in one that is up to 0.1 eV per atom above the lowest, with another gap and another ranking of the magnetic orders.", "r²SCAN puts the filled 5f levels of plutonium too high and the empty ones too low, so the real gap may be much wider than r²SCAN's.", "The ground state's band edges weren't searched for again with spin–orbit coupling, so its gap with that may be too wide. The ground state's two gaps alone don't show whether spin–orbit coupling has inverted the bands.", "With spin–orbit coupling a gap in r²SCAN+rVV10 is usually too narrow, unless the bands are inverted, so it needn't be nearer the real one than the gap without.", "r²SCAN+rVV10 can choose the wrong magnetic order, or give one to a crystal that really has none."], "caution": "The crystal's structure or ground state is in some doubt; see the notes after the results.", "structure": {"cell": {"a": 4.016, "b": 13.484, "c": 13.3}, "sites": [["Sr", "4c", 0, 0.116, 0.25], ["Pu", "8f", 0, 0.3682, 0.0682], ["S", "4a", 0, 0, 0], ["S", "4c", 0, 0.4602, 0.25], ["S", "8f", 0, 0.2675, 0.6159]], "relaxed_in": "r²SCAN+rVV10", "starting_structure": "a calculated one from the Alexandria database"}, "values": {"sites": {"Sr": {"Vzz_1e21_V_per_m2": 5.6, "asymmetry": 0.34, "isotope": "87Sr", "quadrupole_coupling_size_MHz": 41.3, "highest_NQR_line_MHz": 6.81}, "Pu": {"Vzz_1e21_V_per_m2": null}, "S1": {"Vzz_1e21_V_per_m2": -1.04, "asymmetry": 0.21, "Vzz_axis": "at 49° to its shortest bond (to Pu)", "isotope": "33S", "quadrupole_coupling_size_MHz": 1.75, "highest_NQR_line_MHz": 0.881}, "S2": {"Vzz_1e21_V_per_m2": -0.75, "asymmetry": 0.13, "Vzz_axis": "along a", "isotope": "33S", "quadrupole_coupling_size_MHz": 1.27, "highest_NQR_line_MHz": 0.635}, "S3": {"Vzz_1e21_V_per_m2": -2.22, "asymmetry": 0.02, "Vzz_axis": "at 74° to its shortest bond (to Pu)", "isotope": "33S", "quadrupole_coupling_size_MHz": 3.72, "highest_NQR_line_MHz": 1.86}}}, "ground_state": {"method": "r²SCAN+rVV10", "program": "dft", "energy_above_hull_meV_per_atom": 49, "magnetic_order": "antiferromagnetic"}, "notes_on_the_results": {"notes": ["In 10²¹ V/m², Vzz comes out as +7.57 (asymmetry 0.03) at Pu. That isn't given as a value, since the f shell may be partly filled, and this calculation can't be relied on for which of its orbitals are filled.", "By Löwdin's projections, S1's p orbital along the axis of Vzz holds 1.54 electrons, and the two across it 1.53 each on average; S2's p orbital along the axis of Vzz holds 1.59 electrons, and the two across it 1.55 each on average; S3's p orbital along the axis of Vzz holds 1.57 electrons, and the two across it 1.53 each on average. These counts move charge from anions to cations, so they compare only between sites with like neighbours, and to about 0.03 electron. In our tests an imbalance of under 0.2 electron followed the gradient poorly.", "The remaining notes are on the crystal's structure and ground state.", "The ground state's moments on plutonium are the spins alone, without the orbital moments that spin–orbit coupling brings. The real moments on plutonium, and their order, may be quite different, or they may vanish.", "Against the structure on which the magnetic orders were first compared, the lowest one's relaxation strains the crystal by up to 1.6% and shifts atoms by up to 0.07 Å."]}, "run_times": {"this_property": ["r²SCAN+rVV10 single point with electric field gradients (28 atoms, 120 k-points, spin-polarised): 8.0 min on 16 vCPUs (Intel Xeon).", "r²SCAN+rVV10 single point (28 atoms, 120 k-points, spin-polarised): 6.9 min on 16 vCPUs (Intel Xeon).", "Together these used 4.0 vCPU-hours."]}}